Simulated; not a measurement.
{"formula": "Hf2VB2", "space_group": "P4/mbm", "property": "relaxed structure and formation energy", "method": {"name": "r²SCAN", "program": "dft", "known_error": "On magnetic metals in our tests, it missed measured formation enthalpies by 0.08 eV per atom and volumes by 2% on average. Its competing phases and elements may have used any of our builds. Put on one zero, their energies agreed within 0.13 meV per atom in nine of ten, but about one magnetic run in fifty ended in another state."}, "notes": ["A learned potential took the relaxation's first steps, and DFT finished it. No distortion of lower symmetry was looked for, except any that an order of spins or orbitals brings, so the crystal may be unstable against one.", "The values with spin–orbit coupling rest on a further run, with no atom moved and the spins started along c. All the others leave it out.", "The hull is built from a list of measured and predicted phases of these elements, in the same method. Most of those were relaxed by a learned potential and then loosely by DFT, which in a few left the potential's cell as it was.", "In our tests the cohesive energies of 22 transition metals missed by 0.4 eV per atom on average, and a compound carries its elements' errors in proportion.", "The states at the Fermi level are averaged over about 0.1 eV.", "The formation energy is relative to hcp Hf, bcc V and α-rhombohedral B.", "Our list of phases has no other structure of this formula, so none was compared.", "r²SCAN can give a metal moments that are too large, or that the real one lacks, and can choose the wrong order."], "caution": "Some of these results are doubtful; see the notes after them.", "structure": {"cell": {"a": 6.222, "c": 3.417}, "sites": [["Hf", "4g", 0.1808, 0.6808, 0], ["V", "2b", 0, 0, 0.5], ["B", "4h", 0.3954, 0.8954, 0.5]], "relaxed_in": "r²SCAN", "before_relaxation": {"source": "a calculated one from the Alexandria database", "space_group": "P4/mbm", "cell": {"a": 6.219, "c": 3.409}, "sites": [["Hf", "4g", 0.1826, 0.6826, 0], ["V", "2b", 0, 0, 0.5], ["B", "4h", 0.3963, 0.8963, 0.5]]}}, "values": {"formation_energy_eV_per_atom": -0.679, "energy_above_hull_meV_per_atom": 15, "cohesive_energy_eV_per_atom": 6.63, "band_gap_eV": 0.0, "states_at_fermi_level_per_eV_per_atom": 0.32, "unenhanced_sommerfeld_coefficient_mJ_per_K2_per_mol_of_atoms": 0.76, "density_g_per_cm3": 10.78, "volume_Å3_per_atom": 13.23, "magnetic_order": "antiferromagnetic", "kind_of_order_is_decided_in_this_method": true, "net_moment_μB_per_formula_unit": 0.0, "formation_energy_with_spin_orbit_eV_per_atom": -0.68, "band_gap_with_spin_orbit_eV": 0.0, "states_at_fermi_level_with_spin_orbit_per_eV_per_atom": 0.33, "dimensions_of_bonding": 3, "is_polar": false, "nearest_neighbours_Å": {"B–B": 1.84, "Hf–B": 2.51, "V–B": 2.54}, "neighbours": {"Hf": "6 B (4 at 2.51 and 2 at 2.55 Å), 4 V at 2.85 Å and 7 Hf (1 at 3.18, 4 at 3.23 and 2 at 3.42 Å)", "V": "4 B at 2.54 Å and 8 Hf at 2.85 Å", "B": "1 B at 1.84 Å, 6 Hf (4 at 2.51 and 2 at 2.55 Å) and 2 V at 2.54 Å"}, "shortest_distances_of_other_pairs_Å": {"V–V": 3.42}, "lowest_mixture_of_other_formulas": [{"formula": "HfB2", "space_group": "P6/mmm", "share_of_atoms": 0.4, "formation_energy_eV_per_atom": -1.07, "structure_is_from": "the Materials Project"}, {"formula": "V3B2", "space_group": "P4/mbm", "share_of_atoms": 0.333, "formation_energy_eV_per_atom": -0.796, "structure_is_from": "the Materials Project"}, {"formula": "Hf", "share_of_atoms": 0.267}], "energy_above_that_mixture_meV_per_atom": 15}, "notes_on_the_results": {"notes": ["A non-collinear magnetic order, of which none was calculated, is likely to be lower."]}, "run_times": {"relaxation_and_ground_state": ["The learned potential PET-OMat, first guess at the structure, which DFT may not use (10 atoms): 11 s on 4 vCPUs (AMD EPYC).", "r²SCAN single point, 7 runs (10 atoms): from 11 s (72 k-points, spin-polarised) to 53 s (648 k-points, spin-polarised) on 4 vCPUs, summing to 3.2 min.", "r²SCAN single point, 8 runs (spin-polarised): from 12 s to 44 s (both of those: 20 atoms, 192 k-points, light settings) on 16 vCPUs, summing to 3.0 min.", "r²SCAN relaxation, 2 runs (spin-polarised): 16 s (10 atoms, 300 k-points, 5 steps) and 32 s (20 atoms, 150 k-points, 4 steps) on 16 vCPUs (Intel Xeon).", "r²SCAN single point with band energies (20 atoms, 320 k-points, bands at 90 k-points, spin-polarised): 36 s on 16 vCPUs (AMD EPYC).", "r²SCAN single point with density of states (20 atoms, 5×5×5 k-mesh, 10×10×10 k-mesh for the density of states, spin-polarised): 52 s on 16 vCPUs (Intel Xeon).", "r²SCAN+SOC single point with density of states (20 atoms, 5×5×5 k-mesh, 10×10×10 k-mesh for the density of states): 1.8 min on 16 vCPUs (AMD EPYC).", "Together these used 2.1 vCPU-hours."]}}